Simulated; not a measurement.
{"formula": "Zr3PdPt2ZnIn2", "space_group": "Amm2", "property": "relaxed structure and formation energy", "method": {"name": "r²SCAN", "program": "dft", "known_error": "On alloys and other crystals with few anions or none in our tests, it missed measured formation enthalpies by 0.05 eV per atom and volumes by 1.5% on average. Its competing phases and elements may have used any of our builds. Put on one zero, their energies agreed within 0.13 meV per atom in nine of ten, but about one magnetic run in fifty ended in another state."}, "notes": ["A learned potential took the relaxation's first steps, and DFT finished it. No distortion of lower symmetry was looked for, except any that an order of spins or orbitals brings, so the crystal may be unstable against one.", "The values with spin–orbit coupling rest on a further run, with no atom moved. All the others leave it out.", "The hull is built from a list of measured and predicted phases of these elements, in the same method. Most of those were relaxed by a learned potential and then loosely by DFT, which in a few left the potential's cell as it was.", "In our tests the cohesive energies of 22 transition metals missed by 0.4 eV per atom on average, and a compound carries its elements' errors in proportion.", "The states at the Fermi level are averaged over about 0.1 eV.", "A label such as Zr1 counts that element's sites, in the structure's order.", "Our list of phases has no other structure of this formula, so none was compared."], "structure": {"cell": {"a": 3.494, "b": 12.963, "c": 7.452}, "sites": [["Zr", "2a", 0, 0, 0], ["Zr", "4d", 0, 0.1933, 0.3741], ["Pd", "2a", 0, 0, 0.5626], ["Pt", "4e", 0.5, 0.1654, 0.0883], ["Zn", "2b", 0.5, 0, 0.3094], ["In", "4e", 0.5, 0.1308, 0.7173]], "relaxed_in": "r²SCAN", "before_relaxation": {"source": "a calculated one from the Open Quantum Materials Database", "space_group": "Amm2", "cell": {"a": 3.52, "b": 13.052, "c": 7.498}, "sites": [["Zr", "2a", 0, 0, 0], ["Zr", "4d", 0, 0.1932, 0.3759], ["Pd", "2a", 0, 0, 0.5657], ["Pt", "4e", 0.5, 0.1655, 0.0898], ["Zn", "2b", 0.5, 0, 0.3106], ["In", "4e", 0.5, 0.1314, 0.7192]]}}, "values": {"formation_energy_eV_per_atom": -0.86, "energy_above_hull_meV_per_atom": 0, "cohesive_energy_eV_per_atom": 5.17, "band_gap_eV": 0.0, "states_at_fermi_level_per_eV_per_atom": 0.29, "unenhanced_sommerfeld_coefficient_mJ_per_K2_per_mol_of_atoms": 0.68, "density_g_per_cm3": 10.48, "volume_Å3_per_atom": 18.75, "magnetic_order": "none", "formation_energy_with_spin_orbit_eV_per_atom": -0.858, "band_gap_with_spin_orbit_eV": 0.0, "states_at_fermi_level_with_spin_orbit_per_eV_per_atom": 0.28, "dimensions_of_bonding": 3, "is_polar": true, "nearest_neighbours_Å": {"Pd–Zn": 2.57, "Pd–In": 2.69, "Pt–Zn": 2.7, "Zr–Pt": 2.78}, "neighbours": {"Zr1": "4 Pt at 2.84 Å, 2 Zn at 2.89 Å, 4 In at 3.22 Å, 1 Pd at 3.26 Å and 2 Zr at 3.49 Å", "Zr2": "4 Pt (2 at 2.78 and 2 at 2.99 Å), 1 Pd at 2.87 Å, 2 Zn at 3.09 Å, 4 In (2 at 3.10 and 2 at 3.20 Å) and 2 Zr at 3.49 Å", "Pd": "2 Zn at 2.57 Å, 4 In at 2.69 Å and 3 Zr (2 at 2.87 and 1 at 3.26 Å)", "Pt": "1 Zn at 2.70 Å, 6 Zr (2 at 2.78, 2 at 2.84 and 2 at 2.99 Å) and 2 In at 2.80 and 2.81 Å", "Zn": "2 Pd at 2.57 Å, 2 Pt at 2.70 Å and 6 Zr (2 at 2.89 and 4 at 3.09 Å)", "In": "2 Pd at 2.69 Å, 2 Pt at 2.80 and 2.81 Å and 6 Zr (2 at 3.10, 2 at 3.20 and 2 at 3.22 Å)"}, "shortest_distances_of_other_pairs_Å": {"In–In": 3.39, "Zn–In": 3.48, "Pd–Pd": 3.49, "Pt–Pt": 3.49, "Zn–Zn": 3.49}, "lowest_mixture_of_other_formulas": [{"formula": "Zr3PdPt2In3", "space_group": "P-62m", "share_of_atoms": 0.667, "formation_energy_eV_per_atom": -0.863, "structure_is_from": "OQMD"}, {"formula": "Zr3PdPt2Zn3", "space_group": "P-62m", "share_of_atoms": 0.333, "formation_energy_eV_per_atom": -0.824, "structure_is_from": "OQMD"}], "energy_above_that_mixture_meV_per_atom": -10}, "notes_on_the_results": {"notes": ["The formation energy is relative to ω-Zr (lower in r²SCAN than its usual form), fcc Pd (ferromagnetic in r²SCAN, unlike the real metal; the moments lower that metal by about 10 meV per Pd atom), fcc Pt, hcp Zn and tetragonal In.", "No lower state came from starting with parallel spins.", "Its electrons could fill whole bands, but these overlap the next by at least 1.46 eV."]}, "run_times": {"relaxation_and_ground_state": ["The learned potential PET-MAD, first guess at the structure, which DFT may not use (9 atoms): 11 s on 4 vCPUs (Intel Xeon).", "r²SCAN single point, 5 runs (9 atoms): from 16 s (192 k-points, light settings) to 34 s (540 k-points) on 4 vCPUs (AMD EPYC), summing to 2.1 min.", "r²SCAN relaxation, 2 runs (9 atoms): 15 s (210 k-points, 5 steps) and 21 s (540 k-points, 4 steps) on 16 vCPUs (AMD EPYC).", "r²SCAN single point with band energies (9 atoms, 256 k-points, bands at 215 k-points): 15 s on 16 vCPUs (AMD EPYC).", "r²SCAN single point with density of states (9 atoms, 144 k-points, 1,152-point k-mesh for the density of states): 12 s on 16 vCPUs (AMD EPYC).", "r²SCAN+SOC single point with density of states (9 atoms, 144 k-points, 1,152-point k-mesh for the density of states): 47 s on 16 vCPUs (AMD EPYC).", "Together these used 38 vCPU-minutes."]}}